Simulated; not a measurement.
{"formula": "BiMg2SbO6", "space_group": "R3", "property": "refractive index and optical absorption", "method": {"name": "r²SCAN by independent particles, moved to HSE06's gap, without excitons, local fields, phonons or spin–orbit coupling", "program": "dft", "known_error": "In our tests on 54 crystals with direct gaps over 1.2 eV, it missed the refractive index measured below the gap by 3% on average, while Abbe numbers were about a quarter too high, and absorption near the edge was often only half the measured."}, "notes": ["If p, d or f levels of Bi and Sb form a band edge, spin–orbit coupling mixes them, which can shrink the spread between polarisations.", "The onsets share the error of HSE06's gap. In our tests on 56 compounds of Tl, Pb or Bi, HSE06 without spin–orbit coupling missed the measured gap by 0.5 eV on average, and was usually too wide.", "Coordinates of k are in the reciprocal axes of the conventional cell.", "The remaining notes are on the crystal's structure and ground state.", "With spin–orbit coupling a gap in r²SCAN is usually too narrow, so it needn't be nearer the real one than the gap without."], "caution": "Some of these results are doubtful; see the notes after them.", "values": {"refractive_index_at_long_wavelengths": 2.07, "electronic_permittivity": 4.28, "refractive_index_at_589_nm": 2.13, "refractive_index_at_589_nm_by_polarisation": {"across c": 2.14, "along c": 2.12}, "birefringence_at_long_wavelengths": 0.029, "birefringence_at_589_nm": 0.019, "abbe_number": 22, "onset_of_direct_absorption_at_1_per_μm_eV": 3.77, "onset_above_band_gap_eV": 0.14, "onset_of_direct_absorption_at_10_per_μm_eV": 4.4, "direct_absorption_at_589_nm_per_μm": 0, "efficiency_of_an_ideal_solar_cell_0.5_μm_thick_by_direct_absorption_percent": 0.3}, "structure": {"cell": {"a": 5.369, "c": 14.557}, "sites": [["Bi", "3a", 0, 0, 0], ["Mg", "3a", 0, 0, 0.2142], ["Mg", "3a", 0, 0, 0.7261], ["Sb", "3a", 0, 0, 0.5196], ["O", "9b", 0.0004, 0.344, 0.7901], ["O", "9b", 0.0754, 0.7097, 0.2788]], "relaxed_in": "r²SCAN", "starting_structure": "a calculated one from the Alexandria database"}, "ground_state": {"method": "r²SCAN", "program": "dft", "energy_above_hull_meV_per_atom": 48, "magnetic_order": "none"}, "notes_on_the_results": {"notes": ["Every transition is moved up by 0.72 eV, which makes the least direct gap 3.77 eV, as in HSE06. The band gap in HSE06 is 3.63 eV, and without phonons nothing is absorbed between the two.", "The transition across r²SCAN's least direct gap, at the zone-boundary point k = (0, 0, 1.5), is allowed: its Kane energy 2|p|²/m is 1.17 eV, as a mean over polarisations (0.00 across c and 3.5 along c).", "Some polarisation reaches 1 per μm at 3.77 eV, and at 4.26 eV all of them do, a spread of 0.49 eV. By axis, it is first reached at 4.26 eV across c and 3.77 eV along c.", "Up to 11 eV, the mean ε₂, smoothed, has 5 peaks, of which the lowest in energy and the most prominent are 3.7 at 4.6 eV, 3.3 at 5.4 eV, 6.2 at 6.3 eV and 2.7 at 9.8 eV.", "Spin–orbit coupling, which is left out, narrows the least direct gap by 0.27 eV, and may move the onsets by as much.", "The remaining notes are on the crystal's structure and ground state.", "Without spin–orbit coupling, a wide gap in r²SCAN of an oxide of Bi is typically within about 10% of the measured edge of absorption."]}, "run_times": {"this_property": ["HSE06 single point with band energies (10 atoms, 98 k-points, bands at 3 k-points): 22 s on 16 vCPUs (AMD EPYC).", "r²SCAN single point with independent-particle optics, 2 runs (10 atoms, 162 k-points): 14 s (1 k-point for the optics, 16 empty bands) and 11 min (28 empty bands) on 4 vCPUs (AMD EPYC).", "Together these used 51 vCPU-minutes."]}}